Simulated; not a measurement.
{"formula": "La2FeZnN", "space_group": "P4/mmm", "property": "altermagnetism and spin splitting", "method": {"name": "r²SCAN", "program": "dft", "known_error": "Its classing of a given order agreed with a second analysis for all 137 antiferromagnets in our tests, so it is as sure as the calculated order and structure."}, "notes": ["In the calculated order, spins are opposed in all of the Fe–Fe pairs at 3.68 Å and in none at 5.32 Å. The real crystal's pattern can be another.", "The remaining notes are on the crystal's structure and ground state.", "r²SCAN can give a metal moments that are too large, or that the real one lacks, and can choose the wrong order.", "r²SCAN puts the magnetic metals Cr, Fe and Co too low in energy beside many of their compounds, so this crystal's energy above the hull may be too high."], "values": {"is_altermagnet": false, "largest_spin_moment_within_a_sphere_μB": 2.22}, "structure": {"cell": {"a": 5.317, "c": 3.681}, "sites": [["La", "2e", 0, 0.5, 0.5], ["Fe", "1a", 0, 0, 0], ["Zn", "1c", 0.5, 0.5, 0], ["N", "1b", 0, 0, 0.5]], "relaxed_in": "r²SCAN", "starting_structure": "a calculated one from the Alexandria database"}, "ground_state": {"method": "r²SCAN", "program": "dft", "energy_above_hull_meV_per_atom": 79, "magnetic_order": "antiferromagnetic"}, "notes_on_the_results": {"notes": ["It isn't an altermagnet, since a translation takes one spin's atoms to the other's, which makes the two spins' bands the same at every k-point. None of the orders that were searched is one."]}}